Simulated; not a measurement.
{"formula": "Sb", "space_group": "Pmma", "property": "relaxed structure and formation energy", "method": {"name": "r²SCAN+rVV10", "program": "dft", "known_error": "On elements in our tests, it missed measured volumes by 1.5% on average. Its competing phases and elements may have used any of our builds. Put on one zero, their energies agreed within 0.13 meV per atom in nine of ten, but about one magnetic run in fifty ended in another state."}, "notes": ["The values with spin–orbit coupling rest on a further run, with no atom moved. All the others leave it out.", "The hull is built from a list of measured and predicted phases of these elements, in the same method. Most of those were relaxed by a learned potential and then loosely by DFT, which in a few left the potential's cell as it was.", "The states at the Fermi level are averaged over about 0.1 eV.", "A label such as Sb1 counts that element's sites, in the structure's order.", "The formation energy is relative to rhombohedral Sb."], "values": {"formation_energy_eV_per_atom": 0.039, "energy_above_hull_meV_per_atom": 39, "cohesive_energy_eV_per_atom": 2.76, "band_gap_eV": 0.0, "states_at_fermi_level_per_eV_per_atom": 0.33, "unenhanced_sommerfeld_coefficient_mJ_per_K2_per_mol_of_atoms": 0.78, "density_g_per_cm3": 6.78, "volume_Å3_per_atom": 29.84, "magnetic_order": "none", "formation_energy_with_spin_orbit_eV_per_atom": 0.04, "band_gap_with_spin_orbit_eV": 0.0, "states_at_fermi_level_with_spin_orbit_per_eV_per_atom": 0.33, "dimensions_of_bonding": 3, "is_polar": false, "nearest_neighbours_Å": {"Sb–Sb": 2.92}, "neighbours": {"Sb1": "6 Sb (2 at 2.92, 2 at 3.07 and 2 at 3.31 Å) [octahedron, uneven bonds, angles 82 to 96°]", "Sb2": "6 Sb at 2.94 to 3.30 Å [octahedron, uneven bonds, angles 82 to 95°]"}}, "measured": ["Measured on Sb (rhombohedral, R-3m): Sommerfeld coefficient 0.105 mJ/(K²·mol of atoms).", "Measured on Sb (R-3m): Sommerfeld coefficient 0.112 mJ/(K²·mol of atoms) (low-temperature calorimetry).", "Measured on Sb (R-3m): Sommerfeld coefficient 0.11 mJ/(K²·mol of atoms) (low-temperature heat capacity).", "Measured on Sb (amorphous): band gap 0.1 eV.", "Measured on Sb (R-3m): cohesive energy 63.2 kcal/mol (enthalpy of atomization).", "Measured on Sb (R-3m): cohesive energy 2.75 eV per atom (experimental).", "Measured on Sb (R-3m): cohesive energy 262 kJ/mol (heat of atomization).", "Measured on Sb (α, R-3m): density 6697 kg/m³, or 6.697 g/cm³ (298 K).", "Measured on Sb (antimony, A7 (arsenic type), R-3m): density 6.7 g/cm³.", "Measured on Sb (grey, R-3m): density 6.69 g/cm³.", "Measured on Sb (amorphous, IV, explosive): formation enthalpy 2.54 kcal/mol (298 K, relative to crystalline Sb III).", "Measured on Sb (amorphous, IV explosive): formation enthalpy 2.54 kcal/mol (298 K).", "Measured on Sb (R-3m): volume 29.96 Å³/atom (4 K, diffraction).", "Measured on Sb (R-3m): volume 30.21 Å³/atom (299 K, diffraction)."], "structure": {"cell": {"a": 4.326, "b": 9.251, "c": 4.473}, "sites": [["Sb", "2e", 0.25, 0, 0.2196], ["Sb", "4k", 0.25, 0.3302, 0.2781]], "relaxed_in": "r²SCAN+rVV10", "before_relaxation": {"source": "a calculated one from the Alexandria database", "space_group": "Pmmn", "origin_choice": 2, "cell": {"a": 4.382, "b": 18.79, "c": 4.571}, "sites": [["Sb", "2a", 0.25, 0.25, 0.2041], ["Sb", "2b", 0.25, 0.75, 0.2336], ["Sb", "4e", 0.25, 0.0865, 0.269], ["Sb", "4e", 0.25, 0.5866, 0.3013]]}}, "notes_on_the_results": {"notes": ["DFT reaches this structure both by itself and after a learned potential has taken the relaxation's first steps. No distortion of lower symmetry was looked for, except any that an order of spins or orbitals brings, so the crystal may be unstable against one.", "The crystal's relaxation began in space group Pmmn with 12 atoms in the primitive cell, and ended within 0.03 Å of the higher symmetry of space group Pmma.", "Another structure of this formula, a measured one (COD 9009655) in space group R-3m, whose strongest bonds, judged by their lengths, form layers, lies 38 meV per atom below the crystal. That structure has a formation energy of 0.001 eV per atom and 31.2 Å³ per atom, and is listed with 2 atoms in its primitive cell. On its own mesh of k-points, that structure's gap is zero in r²SCAN+rVV10.", "No moments survive from a start with parallel spins."]}, "run_times": {"relaxation_and_ground_state": ["The learned potential PET-MAD, first guess at the structure, which DFT may not use (12 atoms): 11 s on 4 vCPUs (Intel Xeon).", "r²SCAN+rVV10 single point, 4 runs: from 10 s (6 atoms, 48 k-points, spin-polarised) to 23 s (12 atoms, 24 k-points, spin-polarised) on 4 vCPUs (AMD EPYC), summing to 67 s.", "r²SCAN+rVV10 relaxation, 6 runs: from 11 s (12 atoms, 40 k-points, 6 steps) to 54 s (12 atoms, 96 k-points, 19 steps) on 16 vCPUs (AMD EPYC), summing to 2.7 min.", "r²SCAN+rVV10 single point with band energies (6 atoms, 252 k-points, bands at 228 k-points): 8 s on 16 vCPUs (AMD EPYC).", "r²SCAN+rVV10 single point with density of states (6 atoms, 120 k-points, 960-point k-mesh for the density of states): 7 s on 16 vCPUs (AMD EPYC).", "r²SCAN+rVV10+SOC single point with density of states (6 atoms, 120 k-points, 960-point k-mesh for the density of states): 15 s on 16 vCPUs (AMD EPYC).", "Together these used 56 vCPU-minutes."]}}